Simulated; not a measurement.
{"formula": "Y6TeO12", "space_group": "R-3", "property": "point defect", "of": {"defect": "C on O's site", "site": ["O", "18f", 0.0408, 0.185, 0.8888]}, "method": {"name": "HSE06 supercell at one k-point, with the atoms held where r²SCAN left them after a search in PBEsol, and corrected for its size", "program": "VASP 6.6.1, with our DFT code for the band gap and the permittivities, and pydefect 0.10.1 for the correction", "known_error": "Only two deep acceptors' levels were checked, which were 0.06 and 0.13 eV deeper than measured."}, "notes": ["VASP then ran HSE06 on seven of the defect's structures and on the perfect cell, with the atoms held. Those are the states that were stable in r²SCAN or might become so, and the hybrid hasn't tested any other charge. The valence-band top is the perfect cell's highest level, moved by r²SCAN's step from its k-point to the true top, and the gap of 4.7 eV is HSE06's by our DFT code. These values leave out spin–orbit coupling, which hardly changes the ground state's gap.", "The remaining notes are on the crystal's structure and ground state.", "The gap in r²SCAN is typically 20 to 30% too narrow, by our tests."], "caution": "Some of these results are doubtful; see the notes after them.", "structure": {"cell": {"a": 9.784, "c": 9.333}, "sites": [["Y", "18f", 0.0415, 0.2532, 0.6441], ["Te", "3a", 0, 0, 0], ["O", "18f", 0.0318, 0.2241, 0.4011], ["O", "18f", 0.0408, 0.185, 0.8888]], "relaxed_in": "r²SCAN", "starting_structure": "a calculated one from the Materials Project"}, "values": {"host_band_gap_eV": 4.75, "stable_charges": null, "transition_levels": [{"charges": "+4/+3", "above_valence_band_eV": 1.84, "below_conduction_band_eV": 2.91}, {"charges": "+3/+1", "above_valence_band_eV": null, "below_conduction_band_eV": null}, {"charges": "+1/0", "above_valence_band_eV": 3.01, "below_conduction_band_eV": 1.74}, {"charges": "0/-2", "above_valence_band_eV": null, "below_conduction_band_eV": null}]}, "ground_state": {"method": "r²SCAN", "program": "our DFT code", "energy_above_hull_meV_per_atom": 0, "magnetic_order": "none"}, "notes_on_the_results": {"notes": ["Charges from +4 to −2 were calculated, in a supercell of 76 atoms whose images lie 9.8 Å apart. There, at one mean-value k-point, away from Γ, VASP relaxed 25 defect structures with PBEsol, and then, with r²SCAN, the best at each charge that the defect held. A relaxation stops, often at its first step in the second functional, once it is predicted to gain under 4 meV more in the first or 8 meV in the second, and that gain is counted. One that runs out of steps may have up to 50 meV left. The size correction (after Kumagai and Oba) uses a static permittivity of 13.5 to 14.3 by axis. Of two sites it is on the one that is lowest at a charge of −2, by 2.74 eV in PBEsol. Its other charges were started only there, and on another site its levels may differ.", "The study in r²SCAN has these doubts. At a charge of −2, but for the move of the conduction-band bottom to HSE06's, electrons are bound hardly more deeply than in the perfect crystal, if at all, and may lie on the host. So that charge isn't counted. The closed shell at a charge of +2 came out unstable beside a stable open one, from whose structure it wasn't started. So a lower form or spin of it may have been missed, and its energy and levels aren't settled. That charge may be the lowest in mid-gap, so the energy there isn't settled. Whether a charge more negative than 0 is stable isn't known, since that turns on an energy that this method can't give. The hybrid ran only on its structures, so a level beside a charge of +2 and −2 isn't settled here either.", "As the Fermi level rises through the gap, the defect's charge seems to go from +4 to +3, then +1, then 0, then −2. (+4/+3) lies 1.84 eV above the valence-band top and 2.91 eV below the conduction-band bottom. (+3/+1) isn't settled, and came out 2.54 eV above the valence-band top and 2.21 eV below the conduction-band bottom. It takes more than one electron at once (negative U), and there the charge +2 lies 0.61 eV higher. (+1/0) lies 3.01 eV above the valence-band top and 1.74 eV below the conduction-band bottom. (0/−2) isn't settled, and came out 3.44 eV above the valence-band top and 1.31 eV below the conduction-band bottom. It takes more than one electron at once (negative U), and there the charge −1 lies 0.38 eV higher.", "Counting from the valence-band top, the study from r²SCAN's energies, in the same gap, has (+4/+3) at 1.68 eV; (+3/+1) at 2.48 eV; (+1/0) at 3.00 eV; (0/−2) at 3.53 eV. Not all of that study's levels are settled.", "At a charge of −2, it has 2 O at 1.41 Å, 1 Te at 2.13 Å and 2 Y at 2.61 to 2.71 Å, where O had 1 Te at 1.95 Å and 3 Y at 2.38 to 2.66 Å (of which 1 Y is now 3.95 Å away), and lies 1.4 Å off the site, and one Te atom has moved 1.0 Å off its site. At a charge of 0, it has 2 O at 1.37 to 1.40 Å, 1 Te at 2.13 Å and 2 Y at 2.60 to 2.72 Å, where O had 1 Te at 1.95 Å and 3 Y at 2.38 to 2.66 Å (of which 1 Y is now 4.00 Å away), and lies 1.5 Å off the site, and one Te atom has moved 1.0 Å off its site. At a charge of +1, with one unpaired electron and 64% of the atoms' spin on one C and two O, it has 2 O at 1.30 Å and 1 Te at 2.10 Å, where O had 1 Te at 1.95 Å and 3 Y at 2.38 to 2.66 Å (of which 3 Y are now 2.86 to 4.22 Å away), and lies 1.7 Å off the site, and one Te atom has moved 1.0 Å off its site. At a charge of +3, with one unpaired electron and 50% of the atoms' spin on one C, it has 3 O at 1.36 Å, where O had 1 Te at 1.95 Å and 3 Y at 2.38 to 2.66 Å (of which 3 Y are now 3.01 to 5.25 Å away and 1 Te is now 2.78 Å away), and lies 2.8 Å off the site, and one O atom has moved 0.7 Å towards the defect's site. At a charge of +4, it has 3 O at 1.28 to 1.32 Å and 1 Y at 2.82 Å, where O had 1 Te at 1.95 Å and 3 Y at 2.38 to 2.66 Å (of which 2 Y are now 2.85 to 4.67 Å away and 1 Te is now 2.65 Å away), and lies 2.2 Å off the site, and one O atom has moved 1.2 Å towards the defect's site.", "At a charge of +3, HSE06 leaves a force of 1.0 eV/Å, net of any in the perfect cell, on an atom, so that state might gain up to some tenths of an eV by relaxing.", "No charge more positive than +4 was calculated, though it may reach one, so a level may be missing. At a charge of +3 and +4 it has moved so far that it is really an interstitial beside a vacancy. Only the nearest neighbours are listed, so longer bonds may be left out.", "HSE06 often makes so wide a gap too narrow, by a few tenths of an eV or, in the widest, by over 2 eV, so levels may lie further from one edge or both than is given, and one just inside the true gap may be missed."]}, "run_times": {"this_property": ["Our DFT code, r²SCAN single point (19 atoms, 54 k-points): 10 s on 4 vCPUs (AMD EPYC).", "Our DFT code, HSE06 single point with band energies (19 atoms, 3×3×3 k-mesh, bands at 1 k-point): 40 s on 16 vCPUs (AMD EPYC).", "Our DFT code, r²SCAN single point with band energies (19 atoms, 100 k-points, bands at 4 k-points): 16 s on 4 vCPUs (AMD EPYC).", "Our DFT code, r²SCAN DFPT Γ-point phonons, permittivity and Born charges with their ground state (19 atoms, 54 k-points, further k-points of its own for the field's response): 41 s on 16 vCPUs (AMD EPYC).", "pydefect, finite-size charge corrections, 32 runs: 2 to 3 s each on 4 vCPUs (AMD EPYC), summing to 78 s.", "Its runs, timed or not, include those on the perfect crystal, and the semilocal search for the defect's structures."]}}